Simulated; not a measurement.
{"series": "Cu(111) | about 7.5 C atoms per nm² | another conductor", "what_changes": "that conductor, and with it the match of the lattices", "about": "These values are gathered from the members' own records, and the series may have further members that aren't given here. A pair of members is compared in the methods that have both. The methods disagree on it if two put it in opposite orders, each by more than any stated margin, and it's otherwise too close to tell if one is within that margin. Signs are counted likewise. A percentage is null where the mean size is within the margin. Agreement between methods doesn't show that they're right.", "quantities": [{"quantity": "the specific resistance at 300 K, in fΩ m²", "methods_and_checks": [{"for": ["Cu(111)", "Mo(110)", "Ru(0001)", "W(110)"], "about": "Landauer transmission at zero bias between perfect leads, by plane-wave DFT, with every method on one structure. The value is 1/G − (1/G₁ + 1/G₂)/2, where G₁ and G₂ are the ballistic conductances of the two leads alone. A join with foreign atoms is in the lowest form that was found with the conductors' faces free to rearrange, and not as a process would leave it. Leads of one conductor are aligned or twinned, so their clean join has no ordinary grain boundary and little or no resistance, whereas two conductors' has its own. Its values can differ twofold between nearly tied forms, or between repeats. This method missed its lab check. On sharp joins of 27 pairs of elemental metals, the main method differed from the resistances measured in cold, mostly sputtered multilayers by a factor of 1.8 on average, with 16 too high, and several off by over threefold. A magnet counted by a quarter of the sum of its two spins' resistances. Without the 4 pairs that mix most in those samples the mean factor was 1.6. Where two pairs' measurements differ by over 75%, it ordered them rightly 83% of the time. Through a layer of h-BN it was many orders of magnitude under the one measurement, whose transferred sheet may not have been in clean contact. We found no usable measurement for a conducting liner, a residue or a compound's join."}, {"for": ["Co(0001)"], "about": "Landauer transmission at zero bias between perfect leads, by plane-wave DFT, with every method on one structure. The value is 1/G − (1/G₁ + 1/G₂)/2, where G₁ and G₂ are the ballistic conductances of the two leads alone. In a magnet each spin's resistance is found alone, and the two are combined in parallel. A join with foreign atoms is in the lowest form that was found with the conductors' faces free to rearrange, and not as a process would leave it. Leads of one conductor are aligned or twinned, so their clean join has no ordinary grain boundary and little or no resistance, whereas two conductors' has its own. Its values can differ twofold between nearly tied forms, or between repeats. This method missed its lab check. On sharp joins of 27 pairs of elemental metals, the main method differed from the resistances measured in cold, mostly sputtered multilayers by a factor of 1.8 on average, with 16 too high, and several off by over threefold. A magnet counted by a quarter of the sum of its two spins' resistances. Without the 4 pairs that mix most in those samples the mean factor was 1.6. Where two pairs' measurements differ by over 75%, it ordered them rightly 83% of the time. Through a layer of h-BN it was many orders of magnitude under the one measurement, whose transferred sheet may not have been in clean contact. We found no usable measurement for a conducting liner, a residue or a compound's join."}], "members": [{"member": "Cu(111)", "note": "It has 7.5 per nm². From the bottom up, the repeat's layers of atoms around the C are 12 Cu / 12 Cu / 10 Cu + 5 C (over 1.3 Å) / 12 Cu / 12 Cu, with 2.1, 2.1, 2.2 and 2.1 Å between their mean heights. Those foreign atoms have 4 bonds to each other. The plane there that the fewest bonds between the leads' atoms cross has 76% as many as in the lower crystal, counting a bond as fading from 2.6 to 2.91 Å. Other forms, in r²SCAN: 0.557 (0.01 J/m² higher) and 0.566 (0.01 J/m² higher).", "r²SCAN": 0.567, "PBEsol": 0.557, "LAK": 0.581}, {"member": "Co(0001)"}, {"member": "Mo(110)", "note": "It has 7.8 per nm². 11:14 cells of Mo:Cu, with their closest rows 4° apart and strains of up to 1.7%. From the bottom up, the repeat's layers of atoms around the C are 11 Mo / 11 Mo / 4 C / 10 Mo + 1 C / 1 C / 14 Cu / 14 Cu, with 2.2, 1.4, 1.0, 0.8, 1.5 and 2.1 Å between their mean heights. The plane there that the fewest bonds between the leads' atoms cross has 63% as many as in the lower crystal, counting a bond as fading from 2.77 to 3.09 Å. Other forms, in r²SCAN: 1.41 (0.00 J/m² higher) and 1.44 (0.02 J/m² higher).", "r²SCAN": 1.2, "PBEsol": 1.16, "LAK": 1.25}, {"member": "Ru(0001)", "note": "It has 6.8 per nm². 13:12 cells of Cu:Ru, with their closest rows 16° apart and strains of up to 1.4%. From the bottom up, the repeat's layers of atoms around the C are 13 Cu / 13 Cu / 5 C / 12 Ru / 12 Ru, with 2.1, 1.3, 1.2 and 2.2 Å between their mean heights. The plane there that the fewest bonds between the leads' atoms cross has 39% as many as in the lower crystal, counting a bond as fading from 2.72 to 3.04 Å. Other forms, in r²SCAN: 0.942 (0.01 J/m² higher) and 0.95 (0.01 J/m² higher).", "r²SCAN": 0.966, "PBEsol": 0.964, "LAK": 0.97}, {"member": "W(110)", "note": "It has 7.0 per nm². 14:18 cells of W:Cu, with their closest rows 6° apart and strains of up to 1.3%. From the bottom up, the repeat's layers of atoms around the C are 14 W / 14 W / 3 C / 13 W + 4 C (over 1.0 Å) / 17 Cu / 18 Cu, with 2.2, 1.4, 1.0, 2.2 and 2.1 Å between their mean heights. Those foreign atoms have 1 bond to each other. The plane there that the fewest bonds between the leads' atoms cross has 87% as many as in the lower crystal, counting a bond as fading from 2.82 to 3.15 Å. Other forms, in r²SCAN: 1.6 (0.01 J/m² higher) and 1.53 (0.05 J/m² higher).", "r²SCAN": 1.55, "PBEsol": 1.44, "LAK": 1.67, "PBEsol+SOC": 1.6}]}, {"quantity": "the least work of separation that was found, with the foreign atoms free to take either face, in J/m²", "methods_and_checks": ["Plane-wave DFT, at 0 K, with the other methods as single points. A join with foreign atoms is in the lowest form that was found with the conductors' faces free to rearrange, and not as a process would leave it. Leads of one conductor are aligned or twinned, so their clean join has no ordinary grain boundary and little or no resistance, whereas two conductors' has its own. Its values can differ twofold between nearly tied forms, or between repeats. The work of separation is the least that was found for a cut at the join, with the foreign atoms free to take any place on either face, so a fast crack may need more. The leads' atoms only relax after each such move, though that can rebuild a face. None comes from or goes to the bulk on parting, so the faces keep any vacancies of the join. Works of adhesion missed our lab check, on 12 similar pairs, nearly all with Cu. Clean cells at 0 K differed from the measurements, most of which were made hot, by 99% of their size on average (10 too high)."], "members": [{"member": "Cu(111)", "note": "It has 7.5 per nm². From the bottom up, the repeat's layers of atoms around the C are 12 Cu / 12 Cu / 10 Cu + 5 C (over 1.3 Å) / 12 Cu / 12 Cu, with 2.1, 2.1, 2.2 and 2.1 Å between their mean heights. Those foreign atoms have 4 bonds to each other. The plane there that the fewest bonds between the leads' atoms cross has 76% as many as in the lower crystal, counting a bond as fading from 2.6 to 2.91 Å.", "r²SCAN": 2.4, "PBEsol": 2.69, "RPBE": 1.56}, {"member": "Co(0001)"}, {"member": "Mo(110)", "note": "It has 7.8 per nm². 11:14 cells of Mo:Cu, with their closest rows 4° apart and strains of up to 1.7%. From the bottom up, the repeat's layers of atoms around the C are 11 Mo / 11 Mo / 4 C / 10 Mo + 1 C / 1 C / 14 Cu / 14 Cu, with 2.2, 1.4, 1.0, 0.8, 1.5 and 2.1 Å between their mean heights. The plane there that the fewest bonds between the leads' atoms cross has 63% as many as in the lower crystal, counting a bond as fading from 2.77 to 3.09 Å.", "r²SCAN": 2.85, "PBEsol": 3.16, "RPBE": 2.13}, {"member": "Ru(0001)", "note": "It has 6.8 per nm². 13:12 cells of Cu:Ru, with their closest rows 16° apart and strains of up to 1.4%. From the bottom up, the repeat's layers of atoms around the C are 13 Cu / 13 Cu / 5 C / 12 Ru / 12 Ru, with 2.1, 1.3, 1.2 and 2.2 Å between their mean heights. The plane there that the fewest bonds between the leads' atoms cross has 39% as many as in the lower crystal, counting a bond as fading from 2.72 to 3.04 Å.", "r²SCAN": 2.84, "PBEsol": 3.12, "RPBE": 2.04}, {"member": "W(110)", "note": "It has 7.0 per nm². 14:18 cells of W:Cu, with their closest rows 6° apart and strains of up to 1.3%. From the bottom up, the repeat's layers of atoms around the C are 14 W / 14 W / 3 C / 13 W + 4 C (over 1.0 Å) / 17 Cu / 18 Cu, with 2.2, 1.4, 1.0, 2.2 and 2.1 Å between their mean heights. Those foreign atoms have 1 bond to each other. The plane there that the fewest bonds between the leads' atoms cross has 87% as many as in the lower crystal, counting a bond as fading from 2.82 to 3.15 Å.", "r²SCAN": 2.69, "PBEsol": 3.06, "RPBE": 1.96}]}]}